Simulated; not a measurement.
{"formula": "Pd3Te2", "space_group": "R32", "property": "surface energy and work function", "of": {"face": "(1 1 -2 0)", "terminations": ["half a plane of Pd, with 2 Te at 1.67 Å beneath it as cut", "half a plane of Pd, with 2 Pd at 0.90 Å beneath it as cut"]}, "method": {"name": "r²SCAN on a slab", "program": "dft", "known_error": "In our r²SCAN tests, work functions were 0.2 eV too low on average and up to 0.7 (37 faces of 16 crystals), and five elements' mean surface energies within 21% of measurement; compounds' are untested."}, "notes": ["The surface stress is rough: in our test on one face of a metal, it went from 0.8 to 1.9 N/m with the mesh and the thickness.", "The cut leaves half of one plane on each side, and a face that ends in a whole plane can have very different values.", "The cut breaks 12.6 Pd–Te (2.68 to 2.69 Å) and 6.3 Pd–Pd (2.88 to 2.89 Å) bonds per nm², for the two new faces together.", "The slab's two sides differ, so its energy and stress are their means, and any pair of numbers is in the order of the terminations.", "The slab is bare and stoichiometric. A learned potential (PET-OMat) chose its cut and starting positions, from which r²SCAN relaxed it, with its middle held. A reconstruction may have been missed, and no other thickness was tried.", "The values leave out spin–orbit coupling."], "values": {"mean_surface_energy_J_per_m2": 0.82, "work_function_eV": [4.52, 4.75], "mean_tensile_surface_stress_averaged_over_directions_N_per_m": 0.3, "outer_atoms_move_out_from_slab_middle_A": [{"Pd": -0.15}, {"Pd": -0.44}]}, "structure": {"cell": {"a": 6.8, "c": 8.066}, "sites": [["Pd", "9d", 0.2451, 0, 0], ["Te", "6c", 0, 0, 0.2611]], "relaxed_in": "r²SCAN", "starting_structure": "a calculated one from the Open Quantum Materials Database", "slab": {"atoms": 50, "thickness_A": 17.0, "surface_cell": {"a": 4.76, "b": 13.32, "gamma": 91.7}}}, "ground_state": {"method": "r²SCAN", "program": "dft", "energy_above_hull_meV_per_atom": 0, "magnetic_order": "none"}, "notes_on_the_results": {"notes": ["Another cut of this face gives 0.79 J/m², as the mean of its two sides."]}, "run_times": {"this_property": ["The learned potential PET-OMat, first guess at the structure, which DFT may not use (5 atoms): 10 s on 4 vCPUs (AMD EPYC).", "The learned potential PET-OMat, screening and relaxations of candidate slabs, 3 runs (at most 112 atoms): from 42 s (1 face) to 3.0 min (12 faces) on 16 vCPUs, summing to 4.4 min.", "r²SCAN relaxation in a fixed cell, 4 runs (cell with vacuum): from 24 s (15 atoms, 64 k-points, 4 steps) to 3.2 min (50 atoms, 24 k-points, 6 steps) on 16 vCPUs, summing to 7.8 min.", "r²SCAN single point, 6 runs: from 30 s (15 atoms, 144 k-points, cell with vacuum) to 4.0 min (50 atoms, 60 k-points, cell with vacuum) on 16 vCPUs (AMD EPYC), summing to 11 min.", "r²SCAN single point, 2 runs (5 atoms): 72 s (2,016 k-points) and 2.5 min (2,160 k-points) on 4 vCPUs (AMD EPYC).", "Together these used 6.4 vCPU-hours.", "These runs were for 4 cuts of its faces together."]}}